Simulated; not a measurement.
{"formula": "Y3SiO", "space_group": "Pnma", "property": "Bader charges", "method": {"name": "r²SCAN, with Bader's analysis of the density", "program": "our DFT code", "known_error": "In our tests on over 100 crystals, our DFT code's and VASP's mean charges of an element differed by 0.01 e in the median, and by about 0.3 e at most, in perchlorates, where our DFT code's match a calculation with all the electrons."}, "notes": ["Sites are numbered by element in the order of the structure's list, and are given only where an element's atoms differ by 0.05 e or more.", "A Bader charge is not an oxidation state: in a salt it's usually smaller, and in an alloy it also counts how the atoms share the space.", "Our own script averages the atoms' charges, and gives any maximum of the density on a bond between two like atoms of a non-metal or metalloid to those atoms.", "Electrons between the atoms, as in an electride, count as an atom's unless the density has a maximum there.", "The remaining notes are on the crystal's structure and ground state.", "r²SCAN can give a metal moments that are too large, or that the real one lacks, and can choose the wrong order."], "caution": "The crystal's structure or ground state is in some doubt; see the notes after the results.", "values": {"mean_charges_e": {"Y": 1.36, "Si": -2.54, "O": -1.54}, "charges_of_unlike_sites_e": {"Y1": 1.44, "Y2": 1.32}, "mean_basin_volumes_Å3": {"Y": 18.6, "Si": 34.1, "O": 14.2}}, "structure": {"cell": {"a": 7.272, "b": 9.158, "c": 6.255}, "sites": [["Y", "4c", 0.0279, 0.25, 0.1126], ["Y", "8d", 0.1861, 0.0511, 0.671], ["Si", "4c", 0.389, 0.25, 0.9434], ["O", "4a", 0, 0, 0]], "relaxed_in": "r²SCAN", "starting_structure": "a calculated one from the Open Quantum Materials Database"}, "ground_state": {"method": "r²SCAN", "program": "our DFT code", "energy_above_hull_meV_per_atom": 76, "magnetic_order": "ferromagnetic", "kind_of_order_is_decided_in_this_method": false}, "notes_on_the_results": {"notes": ["The remaining notes are on the crystal's structure and ground state.", "The magnetic order is undecided, since a rougher run with opposed spins, which are slight within the atomic spheres, ended near or below parallel spins and wasn't followed up."]}, "run_times": {"this_property": ["Our DFT code, r²SCAN single point with Bader charges (20 atoms, 240 k-points, spin-polarised): 78 s on 16 vCPUs (AMD EPYC)."]}}